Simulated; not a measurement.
{"material": "amorphous Nd₀.₅Zr₀.₅O₁.₅N₀.₁₇ on GaN", "family": "amorphous insulators on GaN and silicon carbide", "design": {"channel": "GaN", "host": "Nd", "guest": "Zr", "share": 0.5, "nitrogen": 0.1}, "what": "one cell of amorphous Nd₀.₅Zr₀.₅O₁.₅N₀.₁₇", "formula": "Nd18Zr18N6O54", "method": "Quenched from the melt with the learned potential PET-MAD, which also gave the vibrations, and relaxed with its cell in r²SCAN (our DFT code). The gap with vibrations is from one snapshot, so its difference from the gap at rest is noisy. A gap is at Γ. It passes over one filled level for every 20 anions, and up to as many empty ones that are spread over fewer than ten atoms. The optical permittivity is from r²SCAN in VASP.", "check_against_measurements": {"summary": "Barriers for holes were compared with 18 photoemission values from three groups, mostly of simple oxides on GaN. A change of insulator within one group's values was 0.63 eV off, against 1.03 eV for predicting no change, but among the metal oxides alone it was hardly better than predicting no change. Barriers for electrons failed the same check (1.6 eV off, no better than no change), and oxynitrides, the interface's own dipole and the other properties are unchecked.", "properties": {"barrier for holes": {"bar": "missed, with an error in a change of 0.63 eV, where 0.5 was allowed and predicting no change gives 1.03", "least_change_taken_as_resolved": "0.65 eV"}}, "failed": {"barrier for electrons": "an error in a change of 1.63 eV, against a bar of 0.50 and 1.60 for predicting no change"}}, "known_limit": "Against 12 measured cases on GaN and SiC, ten of this method's conduction edges were within about 0.8 eV, as often high as low. MgO's was about 3 eV too low, and that of an oxide of Al and Ti 1.5 eV too high. So a change in the barrier for electrons between insulators was no better than predicting none. Where our DFT code holds a lanthanide's 4f shell in the core, it uses pslibrary's PAW files with an added f projector. That projector was set by agreement with VASP, so a repeat in VASP isn't wholly independent.", "caveats": ["The learned potential treated Nd as La. DFT has Nd with its 4f shell in the core, so the edges leave out any 4f levels.", "By our own rule, a cell is partly crystallised if its cations' strongest Bragg peak is over half a perfect crystal's. Glassy ones have 0.15 to 0.4 of it, and some lie between.", "The hybrid's gaps of these glasses can miss those of real films by about 2 eV either way. Silica's is 9.9 eV against a measured 8.9 (Afanas'ev and Stesmans, 2000), and MgO's barriers on GaN are 2.3 eV for holes and 0.1 for electrons, against a measured 1.2 and 2.8 (Supardan and colleagues, 2019)."], "quench_ps": 14.4, "partly_crystallised": false, "density_g_cm3": 5.607, "optical_permittivity_zz": 4.132, "gap_ev": {"r2scan": 3.784, "hse06": 4.647, "dielectric_dependent_pbe0": 5.32, "dielectric_dependent_pbe0_with_vibrations": 4.987}, "cations": {"Nd": {"anions_around": 6.444, "median_bond_angstrom": 2.425}, "Zr": {"anions_around": 5.778, "median_bond_angstrom": 2.104}}, "largest_force_left_ev_angstrom": 0.166, "structure_from_learned_potential": {"lattice_angstrom": [[11.711, 0.0, 0.0], [0.0, 11.711, 0.0], [0.0, 0.0, 11.711]], "sites_fractional": [["O", 0.2105, 0.2774, 0.5226], ["O", 0.1596, 0.043, 0.3117], ["Nd", 0.3, 0.9103, 0.3607], ["Nd", 0.0431, 0.6607, 0.2666], ["O", 0.7505, 0.9926, 0.0402], ["Zr", 0.6143, 0.933, 0.1746], ["O", 0.6447, 0.1459, 0.4643], ["O", 0.4825, 0.9475, 0.2777], ["Zr", 0.8661, 0.6552, 0.7993], ["Nd", 0.7577, 0.7518, 0.3836], ["O", 0.8565, 0.5927, 0.1626], ["Zr", 0.9052, 0.9333, 0.9921], ["O", 0.4519, 0.8939, 0.6338], ["Nd", 0.4914, 0.1594, 0.3343], ["Zr", 0.0046, 0.9951, 0.2919], ["O", 0.3893, 0.4693, 0.0122], ["Nd", 0.8968, 0.2226, 0.8321], ["O", 0.727, 0.5375, 0.3767], ["O", 0.686, 0.4595, 0.5916], ["O", 0.4819, 0.3233, 0.4874], ["Zr", 0.7586, 0.461, 0.226], ["N", 0.5436, 0.2982, 0.9809], ["Zr", 0.4975, 0.3862, 0.1337], ["Nd", 0.5185, 0.5084, 0.4124], ["Zr", 0.1344, 0.7317, 0.927], ["O", 0.9555, 0.0294, 0.1341], ["Nd", 0.6277, 0.2703, 0.6204], ["O", 0.5843, 0.693, 0.5306], ["N", 0.7124, 0.6978, 0.7402], ["O", 0.4349, 0.5267, 0.6128], ["O", 0.4707, 0.5371, 0.2256], ["O", 0.6791, 0.7685, 0.2091], ["Nd", 0.4187, 0.8481, 0.8853], ["Zr", 0.8487, 0.4946, 0.5186], ["Zr", 0.42, 0.3668, 0.876], ["Zr", 0.8395, 0.953, 0.7015], ["O", 0.818, 0.5186, 0.9106], ["Nd", 0.0345, 0.1856, 0.5598], ["O", 0.1404, 0.4802, 0.2079], ["O", 0.3821, 0.2972, 0.2296], ["Zr", 0.6112, 0.8302, 0.6495], ["Zr", 0.0901, 0.9587, 0.7778], ["Nd", 0.2132, 0.3389, 0.3192], ["Zr", 0.1759, 0.2619, 0.834], ["O", 0.5995, 0.1091, 0.1506], ["O", 0.4363, 0.2716, 0.7049], ["O", 0.2096, 0.8229, 0.7741], ["O", 0.0799, 0.8917, 0.952], ["O", 0.6557, 0.4855, 0.0795], ["O", 0.7479, 0.9766, 0.3003], ["N", 0.1684, 0.1091, 0.7471], ["O", 0.5708, 0.4622, 0.8171], ["O", 0.9515, 0.8045, 0.7436], ["O", 0.6778, 0.95, 0.7671], ["Zr", 0.0808, 0.4956, 0.7113], ["Nd", 0.9917, 0.4664, 0.0477], ["O", 0.9232, 0.1101, 0.3896], ["O", 0.8857, 0.3564, 0.2057], ["Zr", 0.3402, 0.3768, 0.5819], ["O", 0.6297, 0.3372, 0.2518], ["N", 0.9276, 0.5616, 0.6607], ["O", 0.0518, 0.3035, 0.9455], ["O", 0.0589, 0.5846, 0.8568], ["O", 0.8624, 0.7673, 0.9592], ["O", 0.9277, 0.3543, 0.4937], ["O", 0.0361, 0.3222, 0.7145], ["O", 0.164, 0.6028, 0.6129], ["O", 0.4876, 0.7107, 0.7586], ["O", 0.703, 0.2536, 0.8038], ["O", 0.0128, 0.9701, 0.6177], ["O", 0.8307, 0.1153, 0.6251], ["O", 0.9725, 0.8396, 0.3514], ["O", 0.8019, 0.2723, 0.0026], ["O", 0.3095, 0.251, 0.9298], ["O", 0.0881, 0.6555, 0.0715], ["Nd", 0.3022, 0.6086, 0.1427], ["Nd", 0.7909, 0.1703, 0.1719], ["O", 0.2252, 0.7384, 0.2692], ["O", 0.3701, 0.0741, 0.4636], ["N", 0.9241, 0.0244, 0.8461], ["Nd", 0.6998, 0.6847, 0.0357], ["O", 0.9243, 0.6318, 0.4336], ["Nd", 0.6032, 0.0976, 0.9273], ["Nd", 0.3324, 0.7126, 0.6223], ["Zr", 0.6885, 0.3873, 0.9293], ["Nd", 0.362, 0.0737, 0.6575], ["N", 0.7542, 0.8904, 0.5465], ["O", 0.311, 0.4623, 0.4249], ["O", 0.2517, 0.4042, 0.7532], ["O", 0.2933, 0.7227, 0.9779], ["Nd", 0.0342, 0.7619, 0.5584], ["O", 0.5568, 0.8565, 0.0261], ["O", 0.2158, 0.8258, 0.5167], ["Zr", 0.5918, 0.5782, 0.6908], ["Zr", 0.7738, 0.0432, 0.4596], ["O", 0.4451, 0.0346, 0.8434]]}, "structure_after_r2scan": {"lattice_angstrom": [[11.782, 0.143, 0.228], [0.143, 11.101, -0.293], [0.228, -0.293, 11.759]], "sites_fractional": [["O", 0.1845, 0.3281, 0.5402], ["O", 0.1624, 0.0703, 0.3775], ["Nd", 0.3263, 0.9723, 0.4365], ["Nd", 0.0103, 0.6726, 0.2418], ["O", 0.7565, 0.9606, 0.0484], ["Zr", 0.6054, 0.9259, 0.1947], ["O", 0.6794, 0.16, 0.4407], ["O", 0.4741, 0.9694, 0.3031], ["Zr", 0.8683, 0.6454, 0.7811], ["Nd", 0.7515, 0.7466, 0.3882], ["O", 0.851, 0.5857, 0.1502], ["Zr", 0.9172, 0.9199, 0.989], ["O", 0.4457, 0.9192, 0.6023], ["Nd", 0.5103, 0.19, 0.3385], ["Zr", 0.0556, 0.9671, 0.2842], ["O", 0.3536, 0.4699, 0.0268], ["Nd", 0.8856, 0.2171, 0.8289], ["O", 0.7272, 0.5282, 0.3775], ["O", 0.708, 0.4518, 0.6071], ["O", 0.517, 0.3353, 0.4899], ["Zr", 0.746, 0.4545, 0.2188], ["N", 0.5241, 0.2987, 0.9844], ["Zr", 0.4694, 0.4, 0.1407], ["Nd", 0.5196, 0.5194, 0.4121], ["Zr", 0.1378, 0.7039, 0.9058], ["O", 0.9712, 0.0065, 0.1384], ["Nd", 0.6435, 0.2597, 0.6177], ["O", 0.5901, 0.6948, 0.5254], ["N", 0.7143, 0.7083, 0.7395], ["O", 0.4438, 0.526, 0.6223], ["O", 0.4373, 0.5597, 0.2349], ["O", 0.6637, 0.7498, 0.2194], ["Nd", 0.4254, 0.829, 0.909], ["Zr", 0.8578, 0.4837, 0.5012], ["Zr", 0.4089, 0.3733, 0.8802], ["Zr", 0.8385, 0.9442, 0.6945], ["O", 0.8108, 0.5028, 0.8936], ["Nd", 0.0486, 0.165, 0.5421], ["O", 0.1509, 0.5359, 0.2631], ["O", 0.3703, 0.296, 0.2367], ["Zr", 0.6022, 0.8451, 0.6452], ["Zr", 0.0909, 0.9448, 0.7658], ["Nd", 0.2051, 0.3666, 0.3434], ["Zr", 0.161, 0.2612, 0.8272], ["O", 0.6123, 0.1078, 0.1636], ["O", 0.4602, 0.2791, 0.7136], ["O", 0.2141, 0.802, 0.7628], ["O", 0.0851, 0.8748, 0.9364], ["O", 0.6421, 0.4961, 0.0808], ["O", 0.7406, 0.9583, 0.3026], ["N", 0.1761, 0.0967, 0.7362], ["O", 0.559, 0.4852, 0.8363], ["O", 0.9553, 0.7965, 0.7282], ["O", 0.6731, 0.9714, 0.7596], ["Zr", 0.085, 0.4627, 0.6533], ["Nd", 0.9686, 0.4772, 0.0044], ["O", 0.9345, 0.1034, 0.3698], ["O", 0.8671, 0.3373, 0.2145], ["Zr", 0.357, 0.3561, 0.5794], ["O", 0.5977, 0.3621, 0.2593], ["N", 0.9359, 0.5634, 0.6332], ["O", 0.0373, 0.2891, 0.9473], ["O", 0.0518, 0.5589, 0.8298], ["O", 0.8833, 0.7417, 0.9534], ["O", 0.975, 0.3587, 0.4852], ["O", 0.0244, 0.3003, 0.7157], ["O", 0.1703, 0.5988, 0.5956], ["O", 0.4873, 0.7355, 0.7444], ["O", 0.6938, 0.2454, 0.8059], ["O", 0.0163, 0.9604, 0.6087], ["O", 0.8395, 0.1177, 0.6206], ["O", 0.9569, 0.8502, 0.3646], ["O", 0.777, 0.2543, 0.0079], ["O", 0.3102, 0.2309, 0.893], ["O", 0.0924, 0.6247, 0.054], ["Nd", 0.2801, 0.6385, 0.1533], ["Nd", 0.8121, 0.1402, 0.1834], ["O", 0.1517, 0.8215, 0.2255], ["O", 0.3698, 0.163, 0.517], ["N", 0.9242, 0.0167, 0.845], ["Nd", 0.7074, 0.6883, 0.0363], ["O", 0.9222, 0.6261, 0.4146], ["Nd", 0.6191, 0.091, 0.9467], ["Nd", 0.3302, 0.7101, 0.616], ["Zr", 0.672, 0.3809, 0.9338], ["Nd", 0.378, 0.0912, 0.7214], ["N", 0.7547, 0.8873, 0.5469], ["O", 0.3339, 0.4597, 0.4411], ["O", 0.2471, 0.3994, 0.7476], ["O", 0.2884, 0.7096, 0.9718], ["Nd", 0.0399, 0.7474, 0.5387], ["O", 0.5549, 0.841, 0.0426], ["O", 0.2268, 0.8139, 0.4925], ["Zr", 0.5954, 0.5776, 0.6956], ["Zr", 0.7989, 0.0365, 0.4493], ["O", 0.4556, 0.019, 0.8766]]}, "run_times": ["r²SCAN and HSE06 on the channel's crystal in our DFT code (4 atoms): 11 s on 16 vCPUs (Intel Xeon).", "melt, quench and vibrations of the glass with PET-MAD, 6 runs (96 atoms): 1,385 to 1,803 s each on 4 vCPUs (AMD EPYC).", "r²SCAN relaxation of the glass in our DFT code, 6 runs (96 atoms): 345 to 638 s each on 16 vCPUs (AMD EPYC, Intel Xeon).", "levels of the glass in our DFT code, once with HSE06 and twice with dielectric-dependent PBE0, 6 runs (96 atoms): 207 to 460 s each on 16 vCPUs (AMD EPYC, Intel Xeon).", "melt and quench of the insulator on the channel with PET-MAD, 10 runs (278 atoms): 1,035 to 2,094 s each on 16 vCPUs (AMD EPYC).", "r²SCAN relaxation of the stack in our DFT code, 10 runs (368 atoms): 467 to 1,259 s each on 16 vCPUs (AMD EPYC, Intel Xeon)."]}